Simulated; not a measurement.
{"formula": "Cd2Fe(PO4)2", "space_group": "P-1", "property": "effective masses", "method": {"name": "r²SCAN+U without spin–orbit coupling or phonons, as the bare bands' conductivity masses, averaged over each edge's carriers at 300 K", "program": "The DFT code and BoltzTraP2 26.3.1"}, "notes": ["A carrier's mass is the harmonic mean over directions.", "The distance to the next band is the least at one k-point, among the states within 0.1 eV of the edge.", "The moments are held in their order, which a real crystal may have lost at 300 K. Another order, even of nearly the same energy, can halve or double a heavy mass.", "Values are capped at 50 mₑ. A heavier mass is only rough, and the interpolation's noise can make it far too light.", "These masses can depend strongly on the U, and with the same U two codes differed by a quarter in one of our tests. Real carriers in such a crystal may hop as small polarons, which are left out.", "The remaining notes are on the crystal's structure and ground state.", "In our tests on oxides, the gap in r²SCAN with a U missed measured ones by 0.5 eV on average, and was about as often too wide as too narrow.", "r²SCAN+U can choose the wrong magnetic order, or give one to a crystal that really has none."], "caution": "Some of these results are doubtful; see the notes after them.", "structure": {"cell": {"a": 4.952, "b": 5.623, "c": 6.769, "alpha": 74.66, "beta": 86.59, "gamma": 68.94}, "sites": [["Cd", "2i", 0.2937, 0.2774, 0.3085], ["Fe", "1a", 0, 0, 0], ["P", "2i", 0.3676, 0.3302, 0.7834], ["O", "2i", 0.1878, 0.6147, 0.6752], ["O", "2i", 0.2328, 0.2298, 0.9867], ["O", "2i", 0.3263, 0.6787, 0.1645], ["O", "2i", 0.3901, 0.1427, 0.6475]], "relaxed_in": "r²SCAN+U (U = 2.5 eV on Fe)", "starting_structure": "a calculated one from the Open Quantum Materials Database"}, "values": {"electron_mass_mₑ": 0.47, "electron_masses_by_direction_mₑ": {"at 12° from [101]": 0.44, "at 16° from b": 0.47, "at 26° from [10−1]": 0.5}, "electron_density_of_states_mass_mₑ": 0.46, "effective_density_of_conduction_states_at_300_K_per_cm3": 7.9e+18, "distance_to_the_next_conduction_band_of_its_spin_eV": 0.86, "hole_mass_mₑ": "over 50", "hole_masses_by_direction_mₑ": {"at 10° from [10−1]": "over 50", "at 7° from b": "over 50", "at 27° from the normal to the bc plane": "over 50"}, "hole_density_of_states_mass_mₑ": 29, "effective_density_of_valence_states_at_300_K_per_cm3": 3.8e+21, "distance_to_the_next_valence_band_of_its_spin_eV": 0.51}, "ground_state": {"method": "r²SCAN+U", "program": "dft", "energy_above_hull_meV_per_atom": 17, "magnetic_order": "antiferromagnetic"}, "notes_on_the_results": {"notes": ["Holes: 160 mₑ at 10° from [10−1], 500 at 7° from b and 1000 at 27° from the normal to the bc plane, with a harmonic mean of 320. Their density-of-states mass, with all bands and valleys, is 28.5 mₑ. At the edge's own wavevector, the next band of its spin lies 0.72 eV lower. Among the states within 0.1 eV of the edge, that vertical distance falls to about 0.51 eV.", "The magnetic cell is twice as large as the crystal's primitive cell. That folds the bands, so the next band can be the same one, brought from another wavevector."], "on_the_method": {"known_error": "We have no test on magnets or on bands as narrow as its holes', whose masses depend strongly on the functional and the U, and whose real carriers often hop as small polarons."}}, "run_times": {"this_property": ["r²SCAN+U single point with band energies, 6 runs (26 atoms, 120 k-points, spin-polarised): from 31 s (bands at 88 k-points) to 2.2 min (bands at 320 k-points) on 16 vCPUs (Intel Xeon), summing to 8.8 min.", "BoltzTraP2, band interpolation and Boltzmann transport (26 atoms, 4 bands, 390 irreducible k-points): 5 s on 4 vCPUs (Intel Xeon).", "Together these used 2.4 vCPU-hours."]}}